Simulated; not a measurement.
{"formula": "RbNaRuO4", "space_group": "P2_1/m", "property": "electric field gradients and quadrupole couplings", "method": {"name": "r²SCAN", "program": "dft", "known_error": "In our tests on 74 crystals, none a known magnet or with a U, 83 quadrupole couplings lay typically 10% from the measured ones, but small ones can be far off, and in four salts with nearly degenerate d orbitals Fe's Mössbauer splittings were mostly 1.6 to 3 times too large."}, "notes": ["The gradients are for atoms at rest. Vzz is the tensor's principal value of largest size. A coupling is the size of eQVzz/h, for the isotope's tabulated quadrupole moment Q (Stone, IAEA, INDC(NDS)-0833, 2021). A site's number counts its element's sites in the structure's order.", "The gradients are those of the magnetic state, whose order, uneven filling of the orbitals or slight distortion can give a site a gradient or an asymmetry that the structure's symmetry forbids. Where it makes a site's atoms differ, the largest is given. An NQR line leaves out the hyperfine field of that order, which would split it.", "The remaining notes are on the crystal's structure and ground state.", "r²SCAN can choose the wrong magnetic order, or give one to a crystal that really has none."], "caution": "Some of these results are doubtful; see the notes after them.", "values": {"sites": {"Rb": {"Vzz_1e21_V_per_m2": -4.29, "asymmetry": 0.2, "isotope": "87Rb", "quadrupole_coupling_size_MHz": 13.8, "highest_NQR_line_MHz": 6.97}, "Na": {"Vzz_1e21_V_per_m2": 0.52, "asymmetry": 0.85, "Vzz_axis": "at 71° to its shortest bond (to O)", "isotope": "23Na", "quadrupole_coupling_size_MHz": 1.3, "highest_NQR_line_MHz": 0.723}, "Ru": {"Vzz_1e21_V_per_m2": -2.44, "asymmetry": 0.79, "isotope": "101Ru", "quadrupole_coupling_size_MHz": 27.2, "highest_NQR_line_MHz": 7.44}, "O1": {"Vzz_1e21_V_per_m2": 8.59, "asymmetry": 0.13, "isotope": "17O", "quadrupole_coupling_size_MHz": 5.32, "highest_NQR_line_MHz": 1.59}, "O2": {"Vzz_1e21_V_per_m2": 8.41, "asymmetry": 0.1, "isotope": "17O", "quadrupole_coupling_size_MHz": 5.21, "highest_NQR_line_MHz": 1.56}, "O3": {"Vzz_1e21_V_per_m2": 10.1, "asymmetry": 0.22, "isotope": "17O", "quadrupole_coupling_size_MHz": 6.25, "highest_NQR_line_MHz": 1.86}}}, "structure": {"cell": {"a": 6.01, "b": 6.004, "c": 7.419, "beta": 106.86}, "sites": [["Rb", "2e", 0.2269, 0.25, 0.4456], ["Na", "2e", 0.3107, 0.25, 0.9621], ["Ru", "2e", 0.7666, 0.25, 0.8415], ["O", "2e", 0.9289, 0.25, 0.6771], ["O", "2e", 0.9527, 0.25, 0.0724], ["O", "4f", 0.4341, 0.5236, 0.1983]], "relaxed_in": "r²SCAN", "starting_structure": "a calculated one from the Alexandria database"}, "ground_state": {"method": "r²SCAN", "program": "dft", "energy_above_hull_meV_per_atom": 59, "magnetic_order": "antiferromagnetic"}, "notes_on_the_results": {"notes": ["Where the asymmetry is near 1, Vzz's sign and axis say little.", "The remaining notes are on the crystal's structure and ground state.", "Without a U, the gap in r²SCAN of a compound with moments on an open d shell can be several times too narrow.", "The ground state leaves out spin–orbit coupling, which is strong on Ru, and can change or remove the moments, and with them the order and any gap."]}, "run_times": {"this_property": ["r²SCAN single point with electric field gradients (28 atoms, 72 k-points, spin-polarised): 94 s on 16 vCPUs (Intel Xeon)."]}}